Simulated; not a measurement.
{"film": "amorphous In–Zn oxide (In:Zn = 1:1)", "defect": "an oxygen vacancy", "series": "Oxygen vacancies in amorphous In–Zn oxide (In:Zn = 1:1), from site to site", "method": "Plane-wave PAW DFT in our DFT code, at the one k-point (¼, ¼, ¼) and at the film's own fixed lattice. r²SCAN found the structures, with the middle of a smooth cutoff at 330 eV in the searches and then at 540 eV. HSE06, DD-PBE0 and HISS are single points at those structures, at 510 eV. DD-PBE0 has 1/ε∞ = 0.248 of exact exchange, by the film's calculated ε∞, and HISS is a double range-separated hybrid. An even number of electrons was relaxed without spin, and then tested for a lower magnetic state in r²SCAN, but in the hybrids only at saddles with a narrow gap. \"HSE06, relaxed\" is no single point, but has each structure converged again in HSE06. At each charge DFT relaxed starting structures about the site, and for a full shell that stayed there a learned potential proposed more. The lowest form at the site was taken, which needn't be the lowest in the cell. Where hops were searched, it then settled, step by step, into any lower minimum that it reaches with its electrons kept, either over less than 0.2 eV or, if that minimum is no hop away, by a way no higher than its lowest hop. Values are for the settled form unless they say otherwise. A vacancy lies at that O site of the perfect film which is left over when all O are matched to those by the least movement, so it can move while trapped electrons stay on some of the same metals. An ionised one often settles at another site, and its main level then includes that move. Annealing, which wasn't done, would let an ionised one find lower sites and the glass close up further about it, and so raise its levels. A formation energy has the Fermi level at the conduction edge, counts O from ½O₂ and H from ½H₂ at rest, and has Kumagai and Oba's correction for a charge's images. A level (q/q′) is the Fermi level at which those charges tie. Levels are counted from the same method's conduction edge in the perfect cell, with its atoms at rest, so a negative one is in the gap and a positive one in the band. That edge is at Γ, from a 2×2×2 mesh. Electrons that spread over more than a quarter of the atoms are the band's, and give no value. Atoms' shares and charges, lengths and harmonic wavenumbers are r²SCAN's. A free energy adds the ideal gas and three modes for each atom that comes or goes, and no other change in the film's vibrations or edges. To see whether the glass itself had relaxed, each full shell's form was undone, with any missing O put back in the best of up to 25 holes. A form one hop away wasn't, and may include such a gain. It's the end of one of the lowest few hops, and others may end lower. In, Ga and Zn count as bonded to O within 2.65, 2.35 and 2.5 Å, and to H within 2.45, 2.2 and 2.25. A bond to O is broken or made if it passes that by 0.15 Å on both sides. Coordinates are in Å from the O, the vacant site, the H or the middle of two H.", "film's_making": "The film is modelled by 7 cubic, periodic and stoichiometric cells of 162 atoms, with no surface and no hydrogen of their own. A learned potential cooled each from a melt, at 10 K/ps from 1,900 to 700 K, at no pressure. 5 more of this film's cells were dropped for beginning to crystallise. r²SCAN relaxed the cells to zero pressure, though a cube keeps a shear stress of about 1 GPa, and aged them: it put a vacancy (neutral, and +2) or a proton at each O, or a hydride beside each metal atom, relaxed, undid that and relaxed again, and kept any form that was over 0.04 eV lower with no O–O or metal–metal bond. A wider search can still find lower ones. A sputtered or ALD film isn't made so, and its structure may differ.", "known_errors": "At 34 sites r²SCAN's search was repeated with twice the effort and another seed. Of their 60 forms, 49 kept their energy within 0.05 eV. Seven came out lower, by up to 0.4 eV (about 30% of r²SCAN's gap), and four higher, by up to 0.75. Forms in five compositions were relaxed again in cells eight times as large, in r²SCAN at the lower cutoff and with no new search. Some bare vacancies then gave their electrons to the band, and fell by 0.4 to 1.5 eV (30% of r²SCAN's gap or more), so the small cell can hold forms that a film wouldn't. They were all three neutral ones whose filled level lay within 0.3 eV of the conduction edge, three of 13 from there to 0.7, and seven of nine at +1 within 0.6, but none of 13 deeper forms. With electrons kept at the defect, 39 levels moved by 0.05 eV (root mean square; 4% of that gap), and 81 formation energies by 0.06, but 20 others, in which more than five atoms move over 0.5 Å, by 0.18 (15%). At the same structures, 16 r²SCAN levels differed in VASP by 0.04 eV, and 40 formation energies by 0.07 (root mean squares; 3 and 5% of the gap). From each method's conduction edge, 29 levels lay on average 0.57 eV higher in r²SCAN than in the RPA with G₀W₀'s edge, and 0.40 higher in HSE06 (19 and 14% of G₀W₀'s gap). DD-PBE0's and HISS's differed from the RPA's by 2 and 5% of it (root mean squares), though their gaps are 17% wider. Where the ionised vacancy barely stays at its site, how far it settles depends on the search. ", "lab_check": "We found no measured thermodynamic level or formation energy of this defect in an amorphous film, so those and their trends with composition are unchecked. In crystalline ZnO, each method makes the vacancy deep, with no stable +1 charge, as is observed. Its filled level's depth there was 32% (1.0 eV) less than its absorption peak's energy in HSE06, which misses our bar of 0.8 eV, and 9 to 11% less in DD-PBE0 and HISS. With no bar set, 53 neutral vacancies' filled levels in amorphous InGaZnO₄ were compared with the mean optical depths of states in two sorts of transistor, which were put down to vacancies only by comparison with DFT. On average HSE06's were 17 and 31% too shallow, DD-PBE0's 36 and 13% too deep, and HISS's within 15%. HSE06's gap of amorphous InGaZnO₄ is 21% under measured ones, and DD-PBE0's and HISS's are 8 to 9% over.", "cell": {"atoms": "In36 Zn36 O90", "side_Å": 12.82, "film's_density_g/cm³": 6.32}, "site": "cell 1, site 76 (In2Zn2), an O that was chosen at random, apart from its cell's others", "that_O_in_the_perfect_film": {"its_metals_(and_how_many_O_each_has)": "Zn at 1.90 Å (4 O), Zn at 2.04 Å (4 O), In at 2.11 Å (6 O), In at 2.21 Å (6 O)", "Bader_charge_e": -1.28, "electron's_potential_energy_over_the_mean_at_O_eV": 0.02, "atoms_within_3.5_Å_xyz": "O 0.00 0.00 0.00; Zn 0.04 -1.29 1.39; Zn 0.47 -1.37 -1.42; In 1.48 1.41 -0.51; In -1.51 1.37 0.86; O 0.27 2.56 0.86; O -2.85 -0.24 0.21; O 0.47 -2.84 -0.21; O 1.52 -0.13 -2.46; O -0.54 2.16 -1.86; O -1.12 -1.21 -2.65; O -0.75 0.61 2.97; O 1.78 -1.68 2.08; O 3.24 0.37 0.23; Zn -2.79 -0.94 -1.72; In -0.40 0.63 -3.33"}, "cell's_gap_eV": {"r²SCAN": 1.0, "HSE06": 2.09, "DD-PBE0": 2.76, "HISS": 2.97, "HSE06, relaxed": 2.17}, "calculated_static_permittivity_in_the_correction": 14.6, "charges": [{"charge": "+2", "starting_structures": "28, of which 7 went to another place or bonding", "has_settled_at_another_O_site": {"its_metals_(and_how_many_O_each_has)": "Zn at 2.01 Å (4 O), Zn at 2.05 Å (4 O), In at 2.18 Å (6 O), In at 2.19 Å (6 O)", "Bader_charge_e": -1.29, "electron's_potential_energy_over_the_mean_at_O_eV": 0.24}, "from_the_chosen_site_Å": 2.86, "film's_change": {"furthest_move": "O by 2.64 Å", "move_over_0.5_Å": "1 O, 1 Zn and 1 In", "bonds_broken": "1 In–O and 2 Zn–O", "bonds_made": "2 In–O and 4 Zn–O"}, "atoms_within_3.5_Å_xyz": "Zn -1.59 1.42 -0.95; In 1.46 1.83 0.79; O -0.11 -2.38 -1.07; O 2.60 0.29 -0.16; In -0.40 -2.42 1.12; O -0.08 2.63 -0.60; O -1.64 -0.91 2.12; O -1.59 0.39 -2.49; O -0.28 2.14 2.07; Zn -0.52 -1.23 -2.76; Zn 2.82 -1.06 1.19; O 1.43 -2.04 2.15; O -2.64 1.99 0.49; O 1.55 -1.00 -2.87; In -2.26 1.16 2.36", "formation_energy_eV": {"r²SCAN": 2.15, "HSE06": 2.37, "DD-PBE0": 2.97, "HISS": 3.49, "HSE06, relaxed": 2.45}, "of_which_the_images'_correction_in_r²SCAN_eV": 0.36, "formation_energy_at_the_chosen_site,_before_it_settles_eV": {"r²SCAN": 2.86, "HSE06": 3.11, "DD-PBE0": 3.72, "HISS": 4.33}}, {"charge": "+1", "starting_structures": "5, of which 5 gave electrons to the conduction band", "no_form": "r²SCAN found none here, and the hybrids weren't tried."}, {"charge": "0", "starting_structures": "35", "trapped_electrons": {"of_the_highest_filled_level": "Zn with 3 O has 17% (and gains 0.46 e), In with 5 O has 12% (and gains 0.40 e), Zn with 3 O has 7% (and gains 0.16 e)", "closest_of_those_metals": "Zn–Zn at 2.71 Å, against 2.85 in the perfect film"}, "film's_change": {"furthest_move": "Zn by 0.31 Å"}, "atoms_within_3.5_Å_xyz": "Zn 0.09 -1.07 1.18; In 1.42 1.26 -0.46; Zn 0.55 -1.41 -1.47; In -1.58 1.43 0.97; O 0.23 2.50 0.89; O -2.73 -0.20 0.18; O -0.57 2.06 -1.80; O 0.47 -2.81 -0.24; O 1.52 -0.16 -2.50; O -1.09 -1.23 -2.63; O 1.73 -1.62 2.05; O -0.77 0.66 3.00; O 3.28 0.34 0.23; O -1.29 -2.15 2.20; Zn -2.78 -0.94 -1.76; In -0.41 0.61 -3.35", "trapped_electrons'_Kohn–Sham_level_eV": {"r²SCAN": -0.18, "HSE06": -0.62, "DD-PBE0": -1.24, "HISS": -0.99, "HSE06, relaxed": -0.86}, "formation_energy_eV": {"r²SCAN": 3.74, "HSE06": 3.54, "DD-PBE0": 3.56, "HISS": 4.11, "HSE06, relaxed": 3.47}, "a_lower_form_one_hop_away": {"hop": "the vacancy moves", "barrier_in_r²SCAN_eV": 1.59, "formation_energy_eV": {"r²SCAN": 3.35, "HSE06": 3.1, "DD-PBE0": 3.1, "HISS": 3.5, "HSE06, relaxed": 3.09}}}], "level_(+2/0)_from_the_conduction_edge_eV": {"r²SCAN": 0.79, "HSE06": 0.59, "DD-PBE0": 0.29, "HISS": 0.31, "HSE06, relaxed": 0.51}, "that_level_with_the_lower_forms_one_hop_away_eV": {"r²SCAN": 0.6, "HSE06": 0.36, "DD-PBE0": 0.06, "HISS": 0.0, "HSE06, relaxed": 0.32}, "stable_charge_at_the_conduction_edge,_before_any_hop": {"r²SCAN": "+2", "HSE06": "+2", "DD-PBE0": "+2", "HISS": "+2", "HSE06, relaxed": "+2"}, "those_methods_agree_on_it": true, "levels_with_every_charge_at_the_chosen_site_eV": {"(+2/0)": {"r²SCAN": 0.44, "HSE06": 0.21, "DD-PBE0": -0.08, "HISS": -0.11}}, "notes": ["At charge 0, in r²SCAN, the highest filled level lies over the conduction edge or within 0.3 eV of it, so in a larger cell the band may take its electrons.", "At charge 0, r²SCAN's search found a way under 0.2 eV high on which it gives electrons to the conduction band."], "note_on_the_runs": "A run of rough relaxations has up to four, with the time of all and the steps of the longest.", "run_times": ["rough r²SCAN relaxations of a search, in our DFT code, 41 runs (161 to 162 atoms): 47 to 736 s each on 8 vCPUs (AMD EPYC, Intel Xeon).", "relaxations with a learned potential, and not DFT, 2 runs (161 atoms): 4 to 5 s each on one shared H100.", "r²SCAN relaxation and single point, in our DFT code, 3 runs (161 atoms): 129 to 184 s each on 8 vCPUs (AMD EPYC).", "single points in HSE06, DD-PBE0, HISS, with the search for lower states, in our DFT code, 4 runs (161 to 162 atoms): 34 to 38 s each on one H200.", "HSE06 relaxation and single point, in our DFT code (161 atoms): 21 s on one H100.", "HSE06 relaxation and single point, in our DFT code, 3 runs (161 to 162 atoms): 19 to 21 s each on one H200.", "rough r²SCAN relaxations of a search, in our DFT code, 2 runs (161 atoms): 285 to 505 s each on 4 vCPUs (AMD EPYC, Intel Xeon).", "the molecule O₂ in each method, in our DFT code (2 atoms): 44 s on one H200.", "r²SCAN force constants by finite differences, in our DFT code (162 atoms): 143 s on 8 vCPUs (AMD EPYC).", "rough r²SCAN relaxations of a search, in our DFT code (162 atoms): 13 s on one H200.", "r²SCAN relaxation and single point, in our DFT code (162 atoms): 11 s on one H200.", "single points in r²SCAN, HSE06, DD-PBE0, HISS, with the search for lower states, in our DFT code (162 atoms): 113 s on one H200.", "single points in HSE06, with the search for lower states, in our DFT code (162 atoms): 45 s on one H200."]}